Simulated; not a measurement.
{"formula": "RhSe2", "space_group": "Pa-3", "property": "relaxed structure and ground state", "method": {"name": "LAK", "program": "VASP 6.6.1", "in_general": "The crystal is relaxed with density functional theory in VASP, a plane-wave PAW code, using LAK, a meta-GGA functional, with spin. DFT starts from a learned potential's guess (PET-MAD or PET-OMat) where that lies near the starting structure, and from the starting structure too where the guess goes far. A few collinear magnetic orders are tried wherever a moment survives, and the relaxation keeps the starting symmetry unless such an order lowers it. All this is at 0 K, for perfectly ordered crystals, without zero-point energy, spin–orbit coupling, a Hubbard U or long-range dispersion forces. VASP gives the energies, forces and stresses, and our own optimiser moves the atoms and the cell, with the stress corrected for the finite cutoff."}, "values": {"volume_Å3_per_atom": 19.79, "density_g_per_cm3": 7.3, "formation_energy_eV_per_atom": -0.395, "band_gap_eV": 0.0, "magnetic_order": "none"}, "structure": {"cell": {"a": 6.193}, "sites": [["Rh", "4a", 0, 0, 0], ["Se", "8c", 0.3851, 0.3851, 0.3851]], "relaxed_in": "LAK", "starting_structure": "a calculated one from the Materials Project", "before_relaxation": {"space_group": "Pa-3", "cell": {"a": 6.05}, "sites": [["Rh", "4a", 0, 0, 0], ["Se", "8c", 0.3773, 0.3773, 0.3773]]}}, "notes_on_the_results": {"notes": ["Relaxed RhSe₂: space group Pa-3, 12 atoms in the primitive cell, 19.79 Å³ per atom, 7.30 g/cm³", "Neighbours: Rh has 6 Se at 2.59 Å [RhSe₆ octahedron, angles 86 to 94°]. Se has 1 Se at 2.46 Å and 3 Rh at 2.59 Å.", "Formation energy: −0.395 eV per atom, from fcc Rh (space group Fm-3m) and trigonal Se (space group P3_121).", "Magnetism: no moments.", "This is the lowest state found from two collinear starts. On the structure relaxed from parallel spins, rougher runs with fewer k-points give the states these energies in meV per Rh: no moments, 0; parallel (0.3 μB on Rh), +4.7.", "Band gap (LAK): none, so it is a metal. The density of states at the Fermi level, averaged over about 0.1 eV, is 0.71 per eV per atom."]}, "run_times": {"this_calculation": ["VASP, LAK single point, 4 runs (12 atoms): from 1.7 min (3×3×3 k-mesh, spin-polarised, light settings) to 4.2 min (250 k-points) on 4 vCPUs (AMD EPYC), summing to 12 min.", "The learned potential PET-OMat, finite-difference Hessian to precondition DFT's relaxation (12 atoms): 8 s on 4 vCPUs (AMD EPYC).", "VASP, LAK relaxation (12 atoms, 5×5×5 k-mesh, 4 steps): 2.3 min on 16 vCPUs (AMD EPYC).", "VASP, LAK single point with band energies (12 atoms, 250 k-points, bands at 35 k-points): 2.4 min on 16 vCPUs (AMD EPYC).", "Together these used 2.0 vCPU-hours."]}}